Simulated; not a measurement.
{"formula": "MoSb2O6", "space_group": "P-1", "property": "Mössbauer parameters", "of": {"nucleus": "121Sb"}, "method": {"name": "r²SCAN", "program": "dft", "known_error": "In our tests its isomer shifts missed 16 measured ones by 0.5 mm/s on average, and its quadrupole couplings missed 83 measured ones of various elements, three of them Sb's, by 10% in the median."}, "notes": ["The parameters are for atoms at rest. Velocities are for the γ ray of 37.13 keV. The coupling is eQVzz, for the ground level's tabulated quadrupole moment Q of −543 mb (Stone, IAEA, INDC(NDS)-0833, 2021). A site's number counts its element's sites in the structure's order.", "The isomer shift is against InSb, from the density at the nucleus by a straight line that is fitted to the measured shifts of 16 sites. In our tests that line put InSb itself at +0.47 mm/s, and not at zero. How well it ranks similar crystals hasn't been tested.", "Spin–orbit coupling is left out, which can move the gradients at and beside Sb. In our tests it moved some heavy elements' by next to nothing, and Bi's in Bi₂Se₃ by over half.", "The remaining notes are on the crystal's structure and ground state.", "The gap in r²SCAN is typically 20 to 30% too narrow, by our tests."], "values": {"sites": {"Sb1": {"isomer_shift_mm_per_s": -4.6, "quadrupole_coupling_mm_per_s": 15.95, "Vzz_1e21_V_per_m2": -36.4, "asymmetry": 0.33, "Vzz_axis": "at 47° to its shortest bond (to O)"}, "Sb2": {"isomer_shift_mm_per_s": -4.88, "quadrupole_coupling_mm_per_s": 15.61, "Vzz_1e21_V_per_m2": -35.6, "asymmetry": 0.32, "Vzz_axis": "at 43° to its shortest bond (to O)"}, "Sb3": {"isomer_shift_mm_per_s": -4.79, "quadrupole_coupling_mm_per_s": 16.12, "Vzz_1e21_V_per_m2": -36.8, "asymmetry": 0.45, "Vzz_axis": "at 47° to its shortest bond (to O)"}, "Sb4": {"isomer_shift_mm_per_s": -4.9, "quadrupole_coupling_mm_per_s": 16.06, "Vzz_1e21_V_per_m2": -36.6, "asymmetry": 0.43, "Vzz_axis": "at 46° to its shortest bond (to O)"}}, "mean_isomer_shift_mm_per_s": -4.79}, "structure": {"cell": {"a": 7.534, "b": 7.561, "c": 10.18, "alpha": 70.37, "beta": 70.96, "gamma": 83.29}, "sites": [["Mo", "2i", 0.2229, 0.2765, 0.0152], ["Mo", "2i", 0.2725, 0.7799, -0.001], ["Sb", "2i", 0.0614, 0.1256, 0.6752], ["Sb", "2i", 0.1314, 0.5622, 0.6706], ["Sb", "2i", 0.3806, 0.9202, 0.3349], ["Sb", "2i", 0.4228, 0.3717, 0.3332], ["O", "2i", 0.0219, 0.7345, 0.9405], ["O", "2i", 0.0841, 0.728, 0.1856], ["O", "2i", 0.1278, 0.798, 0.4325], ["O", "2i", 0.1953, 0.3739, 0.5638], ["O", "2i", 0.2363, 0.0232, 0.9413], ["O", "2i", 0.2437, 0.0831, 0.183], ["O", "2i", 0.2568, 0.4689, 0.0643], ["O", "2i", 0.2724, 0.4, 0.8133], ["O", "2i", 0.3088, 0.1146, 0.4353], ["O", "2i", 0.3859, 0.6879, 0.5611], ["O", "2i", 0.3983, 0.7556, 0.8162], ["O", "2i", 0.469, 0.7628, 0.0596]], "relaxed_in": "r²SCAN", "starting_structure": "a measured one from the Crystallography Open Database"}, "ground_state": {"method": "r²SCAN", "program": "dft", "energy_above_hull_meV_per_atom": 0, "magnetic_order": "none"}, "notes_on_the_results": {"notes": ["By Löwdin's projections, Sb1's valence shell holds 1.72 s and 1.82 p electrons, of which the p orbital along the axis of Vzz holds 0.81 electrons, and the two across it 0.50 each on average; Sb3's valence shell holds 1.72 s and 1.82 p electrons, of which the p orbital along the axis of Vzz holds 0.81 electrons, and the two across it 0.51 each on average; Sb4's valence shell holds 1.72 s and 1.81 p electrons, of which the p orbital along the axis of Vzz holds 0.81 electrons, and the two across it 0.50 each on average. These counts move charge from anions to cations, so they compare only between sites with like neighbours, and to about 0.03 electron. In our tests such counts followed large changes of a gradient, but not always those of about 10%. In a few test crystals an s electron was worth about −19 mm/s of shift, and a p electron +1."]}, "run_times": {"this_property": ["r²SCAN single point with electric field gradients (36 atoms, 84 k-points): 31 s on 16 vCPUs (AMD EPYC).", "r²SCAN single point (36 atoms, 84 k-points): 47 s on 16 vCPUs (AMD EPYC).", "Together these used 21 vCPU-minutes."]}}